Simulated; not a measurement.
{"formula": "RbTlW2O8", "space_group": "P-3m1", "property": "relaxed structure and formation energy", "method": {"name": "r²SCAN", "program": "our DFT code", "known_error": "On oxides and halides in our tests, it missed measured formation enthalpies by 0.07 eV per atom and volumes by 1% on average. Its competing phases and elements may have used any of our builds. Put on one zero, their energies agreed within 0.13 meV per atom in nine of ten, but about one magnetic run in fifty ended in another state."}, "notes": ["The values with spin–orbit coupling rest on a further run, with no atom moved. All the others leave it out. In our tests on six compounds, our DFT code and VASP differed by 0.01 eV per atom on average in the coupling's effect on the formation energy.", "The hull is built from a list of measured and predicted phases of these elements, in the same method. Most of those were relaxed by a learned potential and then loosely by DFT, which in a few left the potential's cell as it was.", "In our tests the cohesive energies of 22 transition metals missed by 0.4 eV per atom on average, and a compound carries its elements' errors in proportion.", "Without spin–orbit coupling, which lowers free atoms of Tl, Pb, Bi and Po, the cohesive energy is too high.", "A label such as O1 counts that element's sites, in the structure's order.", "The formation energy is relative to bcc Rb, hcp Tl, bcc W and O₂ molecules.", "In a wide-gap oxide of Ti, V, Nb, Ta, Mo or W, the gap in r²SCAN is typically 0 to 15% below the measured edge of absorption, by our tests."], "caution": "Some of these results are doubtful; see the notes after them.", "values": {"formation_energy_eV_per_atom": -1.985, "energy_above_hull_meV_per_atom": 59, "cohesive_energy_eV_per_atom": 5.44, "band_gap_eV": 3.75, "gap_is_direct": false, "least_direct_gap_eV": 3.76, "density_g_per_cm3": 5.55, "volume_Å3_per_atom": 19.57, "magnetic_order": "none", "formation_energy_with_spin_orbit_eV_per_atom": -1.966, "band_gap_with_spin_orbit_eV": 3.76, "least_direct_gap_with_spin_orbit_eV": 3.76, "dimensions_of_bonding": 3, "is_polar": false, "nearest_neighbours_Å": {"W–O": 1.74, "Tl–O": 2.21, "Rb–O": 3.01}, "neighbours": {"Rb": "12 O (6 at 3.01 and 6 at 3.44 Å)", "Tl": "6 O at 2.21 Å [TlO₆ octahedron, angles 86 to 94°]", "W": "4 O (1 at 1.74 and 3 at 1.79 Å) [WO₄ tetrahedron]", "O1": "1 W at 1.74 Å and 3 Rb at 3.44 Å", "O2": "1 W at 1.79 Å, 1 Tl at 2.21 Å (W–O–Tl 160°) and 1 Rb at 3.01 Å"}, "shortest_distances_of_other_pairs_Å": {"Rb–Tl": 3.83, "Rb–W": 3.93, "Tl–W": 3.94}, "lowest_mixture_of_other_formulas": [{"formula": "Rb2W4O13", "space_group": "P1", "share_of_atoms": 0.792, "formation_energy_eV_per_atom": -2.375, "structure_is_by_analogy": true}, {"formula": "Tl2O3", "space_group": "Ia-3", "share_of_atoms": 0.208, "formation_energy_eV_per_atom": -0.783, "structure_is_from": "the Materials Project"}], "energy_above_that_mixture_meV_per_atom": 59}, "structure": {"cell": {"a": 5.951, "c": 7.659}, "sites": [["Rb", "1a", 0, 0, 0], ["Tl", "1b", 0, 0, 0.5], ["W", "2d", "1/3", "2/3", 0.2488], ["O", "2d", "1/3", "2/3", 0.0221], ["O", "6i", 0.1683, 0.8317, 0.3208]], "relaxed_in": "r²SCAN", "before_relaxation": {"source": "a calculated one from the Open Quantum Materials Database", "space_group": "P-3m1", "cell": {"a": 5.881, "c": 7.516}, "sites": [["Rb", "1a", 0, 0, 0], ["Tl", "1b", 0, 0, 0.5], ["W", "2d", "1/3", "2/3", 0.2353], ["O", "2d", "1/3", "2/3", 0.0009], ["O", "6i", 0.1657, 0.8343, 0.311]]}}, "notes_on_the_results": {"notes": ["DFT reaches this structure both by itself and after a learned potential has taken the relaxation's first steps. No distortion of lower symmetry was looked for, except any that an order of spins or orbitals brings, so the crystal may be unstable against one.", "Through its 6 O, Tl shares corners with 6 W. Through its 4 O, W shares corners with 3 Tl. That count leaves out Rb.", "Another structure of this formula, one built by analogy with a form of RbNdW₂O₈, in space group C2/c, lies 57 meV per atom below the crystal. That structure has a formation energy of −2.042 eV per atom and 13.5 Å³ per atom, and is listed with 24 atoms in its primitive cell. On its own mesh of k-points, that structure's gap is 2.5 eV in r²SCAN.", "No moments survive from a start with parallel spins.", "The band gap is indirect, from M to A. The least direct gap lies at A."]}, "run_times": {"relaxation_and_ground_state": ["The learned potential PET-MAD, first guess at the structure, which DFT may not use (12 atoms): 12 s on 4 vCPUs (AMD EPYC).", "Our DFT code, r²SCAN single point, 4 runs (12 atoms): from 5 s (36 k-points) to 9 s (48 k-points, spin-polarised) on 4 vCPUs, summing to 28 s.", "Our DFT code, r²SCAN relaxation, 2 runs (12 atoms): 9 s (36 k-points, 6 steps) and 16 s (48 k-points, 4 steps) on 4 vCPUs.", "Our DFT code, r²SCAN single point with band energies, 2 runs (12 atoms, 48 k-points): 10 s (bands at 39 k-points) and 11 s (bands at 9 k-points) on 4 vCPUs.", "Our DFT code, r²SCAN+SOC single point with band energies (12 atoms, 36 k-points, bands at 7 k-points): 6 s on 16 vCPUs (Intel Xeon).", "Together these used 7.3 vCPU-minutes."]}}